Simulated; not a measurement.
{"material": "amorphous Si₈Se₇₈Te₁₄", "nominal_atomic_percent": {"Se": 78.0, "Si": 8.0, "Te": 14.0}, "how_its_cells_were_made": "A learned potential (a NEP) cooled 6 melts of about 100 atoms (starting temperature 1200 K) at 0.7 K/ps, under 0.3 GPa, and another, PET-MAD, annealed them. VASP, in r²SCAN+rVV10 without spin, then relaxed each glass's atoms and volume at 0 K. The melts were cooled under a load, which was chosen to bring six trial glasses near their measured densities. So fast a quench leaves more disorder than a real glass has, and the composition may really crystallise or unmix.", "cell": "Number 3 of 6. One cell's values scatter about the glass's.", "atoms_in_the_cell": {"Se": 78, "Si": 8, "Te": 14}, "structure": {"method": "A learned potential's quench, last relaxed in r²SCAN+rVV10 by our DFT code.", "cubic_cell_side_angstrom": 14.672, "positions_angstrom": {"Se": [[0.01, 5.13, 10.51], [8.98, 12.18, 11.47], [1.83, 2.4, 0.33], [0.73, 1.57, 2.28], [11.24, 9.01, 8.82], [2.03, 5.48, 9.44], [8.5, 8.7, 12.47], [12.36, 7.55, 3.05], [3.56, 0.49, 11.68], [0.85, 14.51, 7.81], [13.61, 14.14, 13.45], [8.44, 11.36, 1.35], [4.26, 0.27, 1.41], [13.35, 13.35, 0.97], [10.02, 3.61, 8.82], [11.58, 9.82, 0.62], [8.41, 9.39, 6.87], [14.63, 8.07, 3.01], [3.79, 11.22, 0.97], [5.72, 12.5, 10.34], [5.76, 3.64, 1.58], [11.54, 0.61, 9.85], [6.48, 13.45, 13.87], [4.99, 11.9, 6.94], [2.7, 13.24, 12.99], [4.94, 8.3, 7.6], [5.17, 11.59, 2.87], [10.26, 11.45, 14.4], [0.3, 14.36, 10.1], [8.71, 13.04, 7.91], [3.92, 8.2, 5.45], [0.99, 11.05, 14.25], [14.05, 1.36, 6.82], [8.1, 7.74, 10.37], [7.77, 1.0, 10.44], [9.13, 2.52, 1.64], [13.11, 7.52, 9.44], [0.24, 8.64, 8.51], [1.27, 2.95, 4.02], [6.45, 9.76, 13.08], [12.11, 11.12, 9.27], [3.61, 6.16, 14.63], [6.68, 4.09, 8.27], [12.52, 12.4, 12.34], [14.25, 4.69, 4.14], [11.86, 3.65, 12.06], [14.51, 10.44, 2.58], [0.27, 8.12, 6.18], [13.84, 7.25, 13.64], [13.9, 3.47, 8.92], [14.18, 12.03, 6.1], [5.91, 3.1, 12.64], [0.07, 3.29, 13.78], [8.96, 0.54, 7.0], [10.82, 5.73, 11.42], [7.04, 7.44, 6.99], [12.97, 11.22, 4.13], [2.46, 8.33, 14.15], [3.39, 6.44, 2.32], [6.27, 14.49, 4.66], [5.36, 3.81, 4.51], [11.29, 6.06, 6.43], [2.13, 6.73, 5.79], [7.01, 7.04, 2.89], [4.99, 6.32, 11.12], [9.29, 3.92, 14.43], [4.57, 0.67, 8.04], [3.67, 9.68, 10.84], [11.28, 2.21, 4.94], [11.83, 0.18, 1.94], [3.11, 2.4, 7.48], [2.79, 14.11, 4.76], [2.79, 11.2, 7.54], [12.17, 12.41, 7.28], [2.43, 11.44, 9.85], [8.98, 5.69, 3.11], [2.11, 8.15, 11.85], [1.48, 1.41, 11.23]], "Si": [[4.31, 13.18, 14.59], [6.85, 11.86, 12.24], [11.93, 2.86, 9.91], [4.57, 13.75, 3.32], [4.59, 14.02, 6.17], [5.39, 5.41, 2.89], [9.54, 1.39, 9.04], [7.77, 13.44, 9.98]], "Te": [[7.32, 5.27, 11.1], [12.74, 0.08, 4.92], [9.38, 0.05, 1.06], [9.73, 9.74, 2.84], [14.32, 5.36, 0.61], [4.65, 4.49, 7.03], [14.4, 10.58, 12.16], [3.59, 4.16, 11.15], [11.54, 8.36, 5.4], [12.23, 3.65, 3.05], [6.84, 4.89, 14.14], [11.28, 7.19, 13.5], [8.0, 10.84, 4.85], [9.07, 5.05, 5.56]]}}, "density": {"method": "The volume that VASP's r²SCAN+rVV10 gave after the learned potential's quench.", "known_error": "It was about 4% under the measured density in 32 chalcogenide glasses and films.", "g_per_cm3": 4.3}, "thermal_conductivity": {"method": "Calculated by the harmonic theory of Allen and Feldman, in r²SCAN+rVV10 without spin, by our plane-wave PAW DFT code. That relaxed the cell's atoms again at its volume, to 0.003 eV/Å, and found its force constants by perturbation theory, at 300 eV and Γ. They were interpolated to 4×4×4 wavevectors. The long-ranged forces of the Born charges are left out in this cell, where the filled and empty levels at that k-point, which may be a defect's, lie within 0.5 eV, and the levels there are smeared by 0.05 eV. A mode's diffusivity sums its couplings to the others by the heat flux, and we gave that sum's delta function a Gaussian's standard deviation of 0.34 meV, which is four spacings of the lower half of the modes. The modes have Bose–Einstein statistics, and the structure is frozen at every temperature. Anharmonicity, the long free paths of sound waves, any electrons' heat and a film's interfaces are left out.", "known_error": "It usually reads low, and it failed its check on changes. For about 35 chalcogenide glasses and films at room temperature, it gave a median of about 0.75 of the measured value, and 0.6 to 1.15 for eight in ten. Most bulk selenides read about 0.7, as did Ge₂Sb₂Te₅, the best-measured film, while one laboratory's films and two Te-rich glasses mostly read high. It followed the changes among bulk Ge–Ga–Se glasses, but among like tellurides it did worse than assuming none. Other temperatures are unchecked, and many such glasses soften or crystallise below 600 K.", "cautions": ["Some of these results are doubtful; see the notes after them."], "at_300_k_w_per_m_k": 0.141, "along_x_y_and_z_at_300_k_w_per_m_k": [0.134, 0.126, 0.162], "by_temperature_w_per_m_k": {"100 K": 0.133, "150 K": 0.137, "200 K": 0.139, "250 K": 0.14, "300 K": 0.141, "400 K": 0.141, "500 K": 0.142, "600 K": 0.142}, "notes_on_the_results": {"cautions": ["In this cell, some interpolated modes away from Γ are imaginary, and are left out."]}}, "run_times": ["r²SCAN+rVV10 relaxation, perturbation theory and Allen–Feldman sums in our DFT code (100 atoms): 1,485 s on 16 vCPUs (AMD EPYC)."]}